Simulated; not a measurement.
{"series": "A molecule breaks one of a surface atom's bonds (the proton's relay: none; the surface: amorphous SiO₂ with 4.1 OH per nm²; the site: 2; the bond: to *O (a back bond); the atom's end groups: (OH)₂; the atom's bonds to the solid: 2)", "what_changes": "the etchant", "about": "These values are gathered from the members' own records, and the series may have further members that aren't given here. A pair of members is compared in the methods that have both. The methods disagree on it if two put it in opposite orders, each by more than any stated margin, and it's otherwise too close to tell if one is within that margin. Signs are counted likewise. A percentage is null where the mean size is within the margin. Agreement between methods doesn't show that they're right.", "quantities": [{"quantity": "the barrier from the lowest earlier minimum on the surface to the saddle, in eV", "methods_and_checks": ["Plane-wave PAW DFT on slabs in the DFT code, with no zero-point terms. A learned potential proposed the structures, r²SCAN+rVV10 converged them, and any other method is a single point on those. Where 17 saddles from the same search were set against experiments, mostly for small molecules on silicon and metals, r²SCAN+rVV10's energy from the gas was off by 0.38 eV on average (70% of their mean size), and too low in 16. Against seven measured activation energies of eliminations from silanes, halodisilanes and germanes in the gas, r²SCAN+rVV10 with zero-point terms was off by 0.18 eV on average (8%), and missed our mark on the changes between like reactions (0.28 eV off, or about 100% of their mean size). On those molecules ωB97M-V (7%) and CCSD(T) (5%) met our marks. The highest step of one atom's removal didn't predict the measured activation energies of eight whole etches of Si and SiO₂, and missed our mark. Three of those, all by halogens or their atoms, had a stage for which no path to a stable product was found, and the other five were off by 0.8 eV on average (about 80%). RPBE has no dispersion term, so can put a state that dispersion binds, as it does a large adsorbed molecule, far too high. The methods' agreement is therefore also counted without it. A value “on a cluster” is a hybrid's on the slab, corrected to the named method on a cluster that is cut from it, and so isn't independent of that hybrid's."], "members": [{"member": "HCl", "note": "Its own record lists a doubt.", "r²SCAN+rVV10": 1.65, "CCSD(T) on a cluster": 1.75, "HSE06-D3(BJ)": 1.68, "rev-vdW-DF2": 1.57, "RPBE": 1.66, "ωB97M-V": 1.6}, {"member": "HF", "note": "Its own record lists a doubt.", "r²SCAN+rVV10": 1.13, "CCSD(T) on a cluster": 1.26, "HSE06-D3(BJ)": 1.31, "rev-vdW-DF2": 1.19, "RPBE": 1.44, "ωB97M-V": 1.15}, {"member": "H₂O", "note": "Its own record lists a doubt.", "r²SCAN+rVV10": 1.34, "CCSD(T) on a cluster": 1.48, "HSE06-D3(BJ)": 1.4, "rev-vdW-DF2": 1.3, "RPBE": 1.51, "ωB97M-V": 1.38}], "agreement": {"margin": 0.03, "all methods but CCSD(T) on a cluster and RPBE": {"on_each_member's_sign": {"agree": 3, "disagree": 0}, "on_each_pair's_order": {"agree": 3, "disagree": 0}}, "all methods": {"on_each_member's_sign": {"agree": 3, "disagree": 0}, "on_each_pair's_order": {"agree": 3, "disagree": 0}}, "HSE06-D3(BJ) against r²SCAN+rVV10": {"on_each_member's_sign": {"agree": 3, "disagree": 0}, "on_each_pair's_order": {"agree": 3, "disagree": 0}, "mean_difference": 0.09, "mean_absolute_difference_as_percent_of_the_mean_size": 6.6, "mean_absolute_difference_in_changes_between_members_as_percent_of_their_mean_size": 28.8}, "rev-vdW-DF2 against r²SCAN+rVV10": {"on_each_member's_sign": {"agree": 3, "disagree": 0}, "on_each_pair's_order": {"agree": 3, "disagree": 0}, "mean_difference": -0.02, "mean_absolute_difference_as_percent_of_the_mean_size": 4.4, "mean_absolute_difference_in_changes_between_members_as_percent_of_their_mean_size": 26.9}, "ωB97M-V against r²SCAN+rVV10": {"on_each_member's_sign": {"agree": 3, "disagree": 0}, "on_each_pair's_order": {"agree": 3, "disagree": 0}, "mean_difference": 0.00333, "mean_absolute_difference_as_percent_of_the_mean_size": 2.7, "mean_absolute_difference_in_changes_between_members_as_percent_of_their_mean_size": 17.3}, "CCSD(T) on a cluster against r²SCAN+rVV10": {"on_each_member's_sign": {"agree": 3, "disagree": 0}, "on_each_pair's_order": {"agree": 3, "disagree": 0}, "mean_difference": 0.123, "mean_absolute_difference_as_percent_of_the_mean_size": 9.0, "mean_absolute_difference_in_changes_between_members_as_percent_of_their_mean_size": 7.7}, "RPBE against r²SCAN+rVV10": {"on_each_member's_sign": {"agree": 3, "disagree": 0}, "on_each_pair's_order": {"agree": 3, "disagree": 0}, "mean_difference": 0.163, "mean_absolute_difference_as_percent_of_the_mean_size": 11.9, "mean_absolute_difference_in_changes_between_members_as_percent_of_their_mean_size": 57.7}}}, {"quantity": "the largest rise on the whole way from the reactants to the products, any desorption included, in eV", "methods_and_checks": ["Plane-wave PAW DFT on slabs in the DFT code, with no zero-point terms. A learned potential proposed the structures, r²SCAN+rVV10 converged them, and any other method is a single point on those. Where 17 saddles from the same search were set against experiments, mostly for small molecules on silicon and metals, r²SCAN+rVV10's energy from the gas was off by 0.38 eV on average (70% of their mean size), and too low in 16. Against seven measured activation energies of eliminations from silanes, halodisilanes and germanes in the gas, r²SCAN+rVV10 with zero-point terms was off by 0.18 eV on average (8%), and missed our mark on the changes between like reactions (0.28 eV off, or about 100% of their mean size). On those molecules ωB97M-V (7%) and CCSD(T) (5%) met our marks. The highest step of one atom's removal didn't predict the measured activation energies of eight whole etches of Si and SiO₂, and missed our mark. Three of those, all by halogens or their atoms, had a stage for which no path to a stable product was found, and the other five were off by 0.8 eV on average (about 80%). RPBE has no dispersion term, so can put a state that dispersion binds, as it does a large adsorbed molecule, far too high. The methods' agreement is therefore also counted without it. A value “on a cluster” is a hybrid's on the slab, corrected to the named method on a cluster that is cut from it, and so isn't independent of that hybrid's."], "members": [{"member": "HCl", "note": "Its own record lists a doubt.", "r²SCAN+rVV10": 1.65, "CCSD(T) on a cluster": 1.75, "HSE06-D3(BJ)": 1.68, "rev-vdW-DF2": 1.57, "RPBE": 1.66, "ωB97M-V": 1.6}, {"member": "HF", "note": "Its own record lists a doubt.", "r²SCAN+rVV10": 1.13, "CCSD(T) on a cluster": 1.26, "HSE06-D3(BJ)": 1.31, "rev-vdW-DF2": 1.19, "RPBE": 1.44, "ωB97M-V": 1.15}, {"member": "H₂O", "note": "Its own record lists a doubt.", "r²SCAN+rVV10": 1.34, "CCSD(T) on a cluster": 1.48, "HSE06-D3(BJ)": 1.4, "rev-vdW-DF2": 1.3, "RPBE": 1.51, "ωB97M-V": 1.38}], "agreement": {"margin": 0.03, "all methods but CCSD(T) on a cluster and RPBE": {"on_each_member's_sign": {"agree": 3, "disagree": 0}, "on_each_pair's_order": {"agree": 3, "disagree": 0}}, "all methods": {"on_each_member's_sign": {"agree": 3, "disagree": 0}, "on_each_pair's_order": {"agree": 3, "disagree": 0}}, "HSE06-D3(BJ) against r²SCAN+rVV10": {"on_each_member's_sign": {"agree": 3, "disagree": 0}, "on_each_pair's_order": {"agree": 3, "disagree": 0}, "mean_difference": 0.09, "mean_absolute_difference_as_percent_of_the_mean_size": 6.6, "mean_absolute_difference_in_changes_between_members_as_percent_of_their_mean_size": 28.8}, "rev-vdW-DF2 against r²SCAN+rVV10": {"on_each_member's_sign": {"agree": 3, "disagree": 0}, "on_each_pair's_order": {"agree": 3, "disagree": 0}, "mean_difference": -0.02, "mean_absolute_difference_as_percent_of_the_mean_size": 4.4, "mean_absolute_difference_in_changes_between_members_as_percent_of_their_mean_size": 26.9}, "ωB97M-V against r²SCAN+rVV10": {"on_each_member's_sign": {"agree": 3, "disagree": 0}, "on_each_pair's_order": {"agree": 3, "disagree": 0}, "mean_difference": 0.00333, "mean_absolute_difference_as_percent_of_the_mean_size": 2.7, "mean_absolute_difference_in_changes_between_members_as_percent_of_their_mean_size": 17.3}, "CCSD(T) on a cluster against r²SCAN+rVV10": {"on_each_member's_sign": {"agree": 3, "disagree": 0}, "on_each_pair's_order": {"agree": 3, "disagree": 0}, "mean_difference": 0.123, "mean_absolute_difference_as_percent_of_the_mean_size": 9.0, "mean_absolute_difference_in_changes_between_members_as_percent_of_their_mean_size": 7.7}, "RPBE against r²SCAN+rVV10": {"on_each_member's_sign": {"agree": 3, "disagree": 0}, "on_each_pair's_order": {"agree": 3, "disagree": 0}, "mean_difference": 0.163, "mean_absolute_difference_as_percent_of_the_mean_size": 11.9, "mean_absolute_difference_in_changes_between_members_as_percent_of_their_mean_size": 57.7}}}, {"quantity": "the saddle's energy from the gas, in eV", "methods_and_checks": ["Plane-wave PAW DFT on slabs in the DFT code, with no zero-point terms. A learned potential proposed the structures, r²SCAN+rVV10 converged them, and any other method is a single point on those. Where 17 saddles from the same search were set against experiments, mostly for small molecules on silicon and metals, r²SCAN+rVV10's energy from the gas was off by 0.38 eV on average (70% of their mean size), and too low in 16. Against seven measured activation energies of eliminations from silanes, halodisilanes and germanes in the gas, r²SCAN+rVV10 with zero-point terms was off by 0.18 eV on average (8%), and missed our mark on the changes between like reactions (0.28 eV off, or about 100% of their mean size). On those molecules ωB97M-V (7%) and CCSD(T) (5%) met our marks. The highest step of one atom's removal didn't predict the measured activation energies of eight whole etches of Si and SiO₂, and missed our mark. Three of those, all by halogens or their atoms, had a stage for which no path to a stable product was found, and the other five were off by 0.8 eV on average (about 80%). RPBE has no dispersion term, so can put a state that dispersion binds, as it does a large adsorbed molecule, far too high. The methods' agreement is therefore also counted without it. A value “on a cluster” is a hybrid's on the slab, corrected to the named method on a cluster that is cut from it, and so isn't independent of that hybrid's."], "members": [{"member": "HCl", "note": "Its own record lists a doubt.", "r²SCAN+rVV10": 1.11, "CCSD(T) on a cluster": 1.32, "HSE06-D3(BJ)": 1.13, "rev-vdW-DF2": 1.06, "RPBE": 1.51, "ωB97M-V": 1.17}, {"member": "HF", "note": "Its own record lists a doubt.", "r²SCAN+rVV10": 0.35, "CCSD(T) on a cluster": 0.59, "HSE06-D3(BJ)": 0.57, "rev-vdW-DF2": 0.46, "RPBE": 0.98, "ωB97M-V": 0.45}, {"member": "H₂O", "note": "Its own record lists a doubt.", "r²SCAN+rVV10": 0.65, "CCSD(T) on a cluster": 0.85, "HSE06-D3(BJ)": 0.75, "rev-vdW-DF2": 0.65, "RPBE": 1.16, "ωB97M-V": 0.76}], "agreement": {"margin": 0.03, "all methods but CCSD(T) on a cluster and RPBE": {"on_each_member's_sign": {"agree": 3, "disagree": 0}, "on_each_pair's_order": {"agree": 3, "disagree": 0}}, "all methods": {"on_each_member's_sign": {"agree": 3, "disagree": 0}, "on_each_pair's_order": {"agree": 3, "disagree": 0}}, "HSE06-D3(BJ) against r²SCAN+rVV10": {"on_each_member's_sign": {"agree": 3, "disagree": 0}, "on_each_pair's_order": {"agree": 3, "disagree": 0}, "mean_difference": 0.113, "mean_absolute_difference_as_percent_of_the_mean_size": 16.1, "mean_absolute_difference_in_changes_between_members_as_percent_of_their_mean_size": 26.3}, "rev-vdW-DF2 against r²SCAN+rVV10": {"on_each_member's_sign": {"agree": 3, "disagree": 0}, "on_each_pair's_order": {"agree": 3, "disagree": 0}, "mean_difference": 0.02, "mean_absolute_difference_as_percent_of_the_mean_size": 7.6, "mean_absolute_difference_in_changes_between_members_as_percent_of_their_mean_size": 21.1}, "ωB97M-V against r²SCAN+rVV10": {"on_each_member's_sign": {"agree": 3, "disagree": 0}, "on_each_pair's_order": {"agree": 3, "disagree": 0}, "mean_difference": 0.09, "mean_absolute_difference_as_percent_of_the_mean_size": 12.8, "mean_absolute_difference_in_changes_between_members_as_percent_of_their_mean_size": 6.6}, "CCSD(T) on a cluster against r²SCAN+rVV10": {"on_each_member's_sign": {"agree": 3, "disagree": 0}, "on_each_pair's_order": {"agree": 3, "disagree": 0}, "mean_difference": 0.217, "mean_absolute_difference_as_percent_of_the_mean_size": 30.8, "mean_absolute_difference_in_changes_between_members_as_percent_of_their_mean_size": 5.3}, "RPBE against r²SCAN+rVV10": {"on_each_member's_sign": {"agree": 3, "disagree": 0}, "on_each_pair's_order": {"agree": 3, "disagree": 0}, "mean_difference": 0.513, "mean_absolute_difference_as_percent_of_the_mean_size": 73.0, "mean_absolute_difference_in_changes_between_members_as_percent_of_their_mean_size": 30.3}}}, {"quantity": "the adsorption energy, in eV", "methods_and_checks": ["Plane-wave PAW DFT on slabs in the DFT code, with no zero-point terms. A learned potential proposed the structures, r²SCAN+rVV10 converged them, and any other method is a single point on those. Where 17 saddles from the same search were set against experiments, mostly for small molecules on silicon and metals, r²SCAN+rVV10's energy from the gas was off by 0.38 eV on average (70% of their mean size), and too low in 16. Against seven measured activation energies of eliminations from silanes, halodisilanes and germanes in the gas, r²SCAN+rVV10 with zero-point terms was off by 0.18 eV on average (8%), and missed our mark on the changes between like reactions (0.28 eV off, or about 100% of their mean size). On those molecules ωB97M-V (7%) and CCSD(T) (5%) met our marks. The highest step of one atom's removal didn't predict the measured activation energies of eight whole etches of Si and SiO₂, and missed our mark. Three of those, all by halogens or their atoms, had a stage for which no path to a stable product was found, and the other five were off by 0.8 eV on average (about 80%). RPBE has no dispersion term, so can put a state that dispersion binds, as it does a large adsorbed molecule, far too high. The methods' agreement is therefore also counted without it. A value “on a cluster” is a hybrid's on the slab, corrected to the named method on a cluster that is cut from it, and so isn't independent of that hybrid's."], "members": [{"member": "HCl", "note": "Its own record lists a doubt.", "r²SCAN+rVV10": -0.53, "CCSD(T) on a cluster": -0.43, "HSE06-D3(BJ)": -0.55, "rev-vdW-DF2": -0.51, "RPBE": -0.15, "ωB97M-V": -0.44}, {"member": "HF", "note": "Its own record lists a doubt.", "r²SCAN+rVV10": -0.78, "CCSD(T) on a cluster": -0.68, "HSE06-D3(BJ)": -0.74, "rev-vdW-DF2": -0.74, "RPBE": -0.47, "ωB97M-V": -0.7}, {"member": "H₂O", "note": "Its own record lists a doubt.", "r²SCAN+rVV10": -0.7, "CCSD(T) on a cluster": -0.62, "HSE06-D3(BJ)": -0.65, "rev-vdW-DF2": -0.64, "RPBE": -0.35, "ωB97M-V": -0.63}], "agreement": {"margin": 0.03, "all methods but CCSD(T) on a cluster and RPBE": {"on_each_member's_sign": {"agree": 3, "disagree": 0}, "on_each_pair's_order": {"agree": 3, "disagree": 0}}, "all methods": {"on_each_member's_sign": {"agree": 3, "disagree": 0}, "on_each_pair's_order": {"agree": 3, "disagree": 0}}, "HSE06-D3(BJ) against r²SCAN+rVV10": {"on_each_member's_sign": {"agree": 3, "disagree": 0}, "on_each_pair's_order": {"agree": 3, "disagree": 0}, "mean_difference": 0.0233, "mean_absolute_difference_as_percent_of_the_mean_size": 5.5, "mean_absolute_difference_in_changes_between_members_as_percent_of_their_mean_size": 28.0}, "rev-vdW-DF2 against r²SCAN+rVV10": {"on_each_member's_sign": {"agree": 3, "disagree": 0}, "on_each_pair's_order": {"agree": 3, "disagree": 0}, "mean_difference": 0.04, "mean_absolute_difference_as_percent_of_the_mean_size": 6.0, "mean_absolute_difference_in_changes_between_members_as_percent_of_their_mean_size": 16.0}, "ωB97M-V against r²SCAN+rVV10": {"on_each_member's_sign": {"agree": 3, "disagree": 0}, "on_each_pair's_order": {"agree": 3, "disagree": 0}, "mean_difference": 0.08, "mean_absolute_difference_as_percent_of_the_mean_size": 11.9, "mean_absolute_difference_in_changes_between_members_as_percent_of_their_mean_size": 8.0}, "CCSD(T) on a cluster against r²SCAN+rVV10": {"on_each_member's_sign": {"agree": 3, "disagree": 0}, "on_each_pair's_order": {"agree": 3, "disagree": 0}, "mean_difference": 0.0933, "mean_absolute_difference_as_percent_of_the_mean_size": 13.9, "mean_absolute_difference_in_changes_between_members_as_percent_of_their_mean_size": 8.0}, "RPBE against r²SCAN+rVV10": {"on_each_member's_sign": {"agree": 3, "disagree": 0}, "on_each_pair's_order": {"agree": 3, "disagree": 0}, "mean_difference": 0.347, "mean_absolute_difference_as_percent_of_the_mean_size": 51.7, "mean_absolute_difference_in_changes_between_members_as_percent_of_their_mean_size": 28.0}}}, {"quantity": "the reaction energy, in eV", "methods_and_checks": ["Plane-wave PAW DFT on slabs in the DFT code, with no zero-point terms. A learned potential proposed the structures, r²SCAN+rVV10 converged them, and any other method is a single point on those. Where 17 saddles from the same search were set against experiments, mostly for small molecules on silicon and metals, r²SCAN+rVV10's energy from the gas was off by 0.38 eV on average (70% of their mean size), and too low in 16. Against seven measured activation energies of eliminations from silanes, halodisilanes and germanes in the gas, r²SCAN+rVV10 with zero-point terms was off by 0.18 eV on average (8%), and missed our mark on the changes between like reactions (0.28 eV off, or about 100% of their mean size). On those molecules ωB97M-V (7%) and CCSD(T) (5%) met our marks. The highest step of one atom's removal didn't predict the measured activation energies of eight whole etches of Si and SiO₂, and missed our mark. Three of those, all by halogens or their atoms, had a stage for which no path to a stable product was found, and the other five were off by 0.8 eV on average (about 80%). RPBE has no dispersion term, so can put a state that dispersion binds, as it does a large adsorbed molecule, far too high. The methods' agreement is therefore also counted without it. A value “on a cluster” is a hybrid's on the slab, corrected to the named method on a cluster that is cut from it, and so isn't independent of that hybrid's."], "members": [{"member": "HCl", "note": "Its own record lists a doubt. It's to the lowest product found. The path's own is +0.05 eV in r²SCAN+rVV10. ", "r²SCAN+rVV10": -0.24, "CCSD(T) on a cluster": -0.13, "HSE06-D3(BJ)": -0.25, "rev-vdW-DF2": -0.28, "RPBE": -0.25, "ωB97M-V": -0.19}, {"member": "HF", "note": "Its own record lists a doubt. It's to the lowest product found, which is at another bond or site than the path. The path's own is -0.58 eV in r²SCAN+rVV10.", "r²SCAN+rVV10": -0.83, "CCSD(T) on a cluster": -0.75, "HSE06-D3(BJ)": -0.73, "rev-vdW-DF2": -0.81, "RPBE": -0.79, "ωB97M-V": -0.76}, {"member": "H₂O", "note": "Its own record lists a doubt. It's to the lowest product found, which is at another bond or site than the path. The path's own is -0.35 eV in r²SCAN+rVV10.", "r²SCAN+rVV10": -0.47, "CCSD(T) on a cluster": -0.42, "HSE06-D3(BJ)": -0.42, "rev-vdW-DF2": -0.49, "RPBE": -0.4, "ωB97M-V": -0.44}], "agreement": {"margin": 0.03, "all methods but CCSD(T) on a cluster and RPBE": {"on_each_member's_sign": {"agree": 3, "disagree": 0}, "on_each_pair's_order": {"agree": 3, "disagree": 0}}, "all methods": {"on_each_member's_sign": {"agree": 3, "disagree": 0}, "on_each_pair's_order": {"agree": 3, "disagree": 0}}, "HSE06-D3(BJ) against r²SCAN+rVV10": {"on_each_member's_sign": {"agree": 3, "disagree": 0}, "on_each_pair's_order": {"agree": 3, "disagree": 0}, "mean_difference": 0.0467, "mean_absolute_difference_as_percent_of_the_mean_size": 10.4, "mean_absolute_difference_in_changes_between_members_as_percent_of_their_mean_size": 18.6}, "rev-vdW-DF2 against r²SCAN+rVV10": {"on_each_member's_sign": {"agree": 3, "disagree": 0}, "on_each_pair's_order": {"agree": 3, "disagree": 0}, "mean_difference": -0.0133, "mean_absolute_difference_as_percent_of_the_mean_size": 5.2, "mean_absolute_difference_in_changes_between_members_as_percent_of_their_mean_size": 10.2}, "ωB97M-V against r²SCAN+rVV10": {"on_each_member's_sign": {"agree": 3, "disagree": 0}, "on_each_pair's_order": {"agree": 3, "disagree": 0}, "mean_difference": 0.05, "mean_absolute_difference_as_percent_of_the_mean_size": 9.7, "mean_absolute_difference_in_changes_between_members_as_percent_of_their_mean_size": 6.8}, "CCSD(T) on a cluster against r²SCAN+rVV10": {"on_each_member's_sign": {"agree": 3, "disagree": 0}, "on_each_pair's_order": {"agree": 3, "disagree": 0}, "mean_difference": 0.08, "mean_absolute_difference_as_percent_of_the_mean_size": 15.6, "mean_absolute_difference_in_changes_between_members_as_percent_of_their_mean_size": 10.2}, "RPBE against r²SCAN+rVV10": {"on_each_member's_sign": {"agree": 3, "disagree": 0}, "on_each_pair's_order": {"agree": 3, "disagree": 0}, "mean_difference": 0.0333, "mean_absolute_difference_as_percent_of_the_mean_size": 7.8, "mean_absolute_difference_in_changes_between_members_as_percent_of_their_mean_size": 13.6}}}]}